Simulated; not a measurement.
{"formula": "MnMoS4", "space_group": "P-6m2", "property": "band gap and magnetic moments under pressure", "method": {"name": "r²SCAN+rVV10, from cells of slightly less and more volume with the shape and atoms relaxed, at 0 K", "program": "dft", "known_error": "In our tests of r²SCAN on nine mostly stiff crystals without moments, the gap's dE/d ln V was on average 1.0 eV from the measured one and its dE/dP 7 meV per GPa, though a soft crystal's error per GPa can be many times that, and those tests say nothing of a magnet's slopes."}, "notes": ["Its molecules, chains or layers are only weakly bound to one another, so the modulus, and any slope per GPa, is rough.", "The remaining notes are on the crystal's structure and ground state.", "Without a U, the gap in r²SCAN+rVV10 of a compound with moments on an open d shell can be several times too narrow.", "r²SCAN+rVV10 can choose the wrong magnetic order, or give one to a crystal that really has none."], "caution": "Some of these results are doubtful; see the notes after them.", "structure": {"cell": {"a": 3.198, "c": 12.05}, "sites": [["Mn", "1a", 0, 0, 0], ["Mo", "1d", "1/3", "2/3", 0.5], ["S", "2h", "1/3", "2/3", 0.1168], ["S", "2i", "2/3", "1/3", 0.3716]], "relaxed_in": "r²SCAN+rVV10", "starting_structure": "a calculated one from the Open Quantum Materials Database"}, "values": {"gap_slope_with_pressure_meV_per_GPa": -61.8, "gap_slope_with_log_volume_eV": 2.17, "least_direct_gap_slope_with_log_volume_eV": null, "log_moment_slope_with_log_volume": 0.38, "hydrostatic_bulk_modulus_GPa": 35.1}, "ground_state": {"method": "r²SCAN+rVV10", "program": "dft", "energy_above_hull_meV_per_atom": 85, "band_gap_eV": 0.57, "magnetic_order": "antiferromagnetic"}, "notes_on_the_results": {"notes": ["With 2% less and more volume (steps of 0.02 in ln V), and the shape and atoms relaxed, in the same magnetic order, the pressure changes by +0.79 and −0.62 GPa, which is a bulk modulus of 35.1 GPa. Each 1% of volume changes a by 0.11% and c by 0.79%.", "The r²SCAN+rVV10 gap changes by −47 meV when squeezed and by +40 meV when stretched, so dE/d ln V is 2.17 eV and dE/dP is −61.8 meV per GPa.", "The least direct gap changes by −21 meV when squeezed and by +3 meV when stretched. Those make no single slope. The squeezed side alone gives a dE/d ln V of 1.06 eV and the stretched side 0.17, and neither counts as a result.", "The integral of the spin density's size, which is 0.56 μB per atom, changes by −0.79% when squeezed and by +0.73% when stretched, so d ln m/d ln V is 0.38.", "The remaining notes are on the crystal's structure and ground state.", "The crystal's relaxation moved far from the starting structure.", "The crystal's relaxation began in space group Amm2 with 6 atoms in the primitive cell, and ended within 0.03 Å of the higher symmetry of space group P-6m2.", "A non-collinear magnetic order, of which none was calculated, is likely to be lower.", "In its magnetic order, a distortion strains the crystal by up to 0.3% and shifts atoms by up to 0.04 Å, which is averaged out in the structure that is given."]}, "run_times": {"this_property": ["r²SCAN+rVV10 relaxation in a fixed cell, 7 runs (24 atoms, 96 k-points, spin-polarised): from 50 s (1 step) to 2.1 min (5 steps) on 16 vCPUs (AMD EPYC), summing to 11 min.", "r²SCAN+rVV10 single point with band energies, 3 runs (24 atoms, 96 k-points, bands at 40 k-points, spin-polarised): 50 to 62 s each on 16 vCPUs (AMD EPYC), summing to 2.8 min.", "Together these used 3.6 vCPU-hours."]}}